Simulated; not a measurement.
{"formula": "Zr3O3N2", "space_group": "Cm", "property": "point defect", "of": {"defect": "Zr vacancy", "site": ["Zr", "2a", 0, 0, 0]}, "method": {"name": "HSE06 supercell at one k-point, with the atoms held where r²SCAN left them after a search in PBEsol, and corrected for its size", "program": "VASP 6.6.1, with our DFT code for the band gap and the permittivities, and pydefect 0.10.1 for the correction"}, "notes": ["At a charge of −2 or above, the vacancy's holes can bond the anions around it in many ways. So further starting structures brought those anions together, or moved one towards the empty site. The most promising new structures, if any, were also relaxed in r²SCAN, and count where it finds them clearly lower. A still lower one isn't ruled out.", "Only the nearest neighbours are listed, so longer bonds may be left out.", "The remaining notes are on the crystal's structure and ground state.", "The gap in r²SCAN is typically 20 to 30% too narrow, by our tests."], "caution": "Some of these results are doubtful; see the notes after them.", "structure": {"cell": {"a": 10.599, "b": 4.053, "c": 10.655, "beta": 90.39}, "sites": [["Zr", "2a", 0, 0, 0], ["Zr", "2a", 0.0025, 0, 0.3707], ["Zr", "2a", 0.0473, 0, 0.6823], ["Zr", "2a", 0.665, 0, 0.1903], ["Zr", "2a", 0.7147, 0, 0.4939], ["Zr", "2a", 0.7173, 0, 0.8711], ["O", "2a", 0.5504, 0, 0.0058], ["O", "2a", 0.6104, 0, 0.6866], ["O", "2a", 0.8093, 0, 0.046], ["O", "2a", 0.8124, 0, 0.3187], ["O", "2a", 0.8975, 0, 0.8155], ["O", "2a", 0.9018, 0, 0.5503], ["N", "2a", 0.0934, 0, 0.1785], ["N", "2a", 0.1531, 0, 0.8607], ["N", "2a", 0.1578, 0, 0.516], ["N", "2a", 0.5596, 0, 0.3595]], "relaxed_in": "r²SCAN", "starting_structure": "a calculated one from the Materials Project"}, "values": {"host_band_gap_eV": 3.88, "stable_charges": null, "transition_levels": [{"charges": "+2/+1", "above_valence_band_eV": 0.91, "below_conduction_band_eV": 2.97}, {"charges": "+1/-4", "above_valence_band_eV": null, "below_conduction_band_eV": null}]}, "ground_state": {"method": "r²SCAN", "program": "our DFT code", "energy_above_hull_meV_per_atom": 3, "magnetic_order": "none"}, "notes_on_the_results": {"notes": ["Charges from +2 to −4 were calculated, in a supercell of 80 atoms whose images lie 10.6 Å apart. There, at one mean-value k-point, away from Γ, VASP relaxed 51 defect structures with PBEsol, and then, with r²SCAN, the best at each charge that the defect held. A relaxation stops, often at its first step in the second functional, once it is predicted to gain under 4 meV more in the first or 8 meV in the second, and that gain is counted. One that runs out of steps may have up to 50 meV left. The size correction (after Kumagai and Oba) uses a static permittivity of 13 to 25 by axis. Of three sites it is on the one that is lowest at a charge of −4, by 0.16 and 1.01 eV in PBEsol. Its other charges were started only there, and on another site its levels may differ. Of the six sites that Zr has, only three were calculated.", "VASP then ran HSE06 on eight of the defect's structures and on the perfect cell, with the atoms held. Those are the states that were stable in r²SCAN or might become so, and the hybrid hasn't tested any other charge. The valence-band top is the perfect cell's highest level, moved by r²SCAN's step from its k-point to the true top, and the gap of 3.9 eV is HSE06's by our DFT code.", "The study in r²SCAN has these doubts. The closed shell at a charge of 0 came out unstable beside a stable open one, from whose structure it wasn't started. So a lower form or spin of it may have been missed, and its energy and levels aren't settled. The hybrid ran only on its structures, so a level beside a charge of 0 isn't settled here either.", "As the Fermi level rises through the gap, the defect's charge seems to go from +2 to +1, then −4. (+2/+1) lies 0.91 eV above the valence-band top and 2.97 eV below the conduction-band bottom. (+1/−4) isn't settled, and came out 1.83 eV above the valence-band top and 2.05 eV below the conduction-band bottom. It takes more than one electron at once (negative U), and there the charge 0 lies 0.30 eV higher, −1 lies 0.98 eV higher, −2 lies 2.14 eV higher and −3 lies 0.39 eV higher.", "Counting from the valence-band top, the study from r²SCAN's energies, in the same gap, has (+2/+1) at 0.86 eV; (+1/−4) at 1.72 eV. Not all of that study's levels are settled.", "At a charge of −4, its 4 nearest O (at first 2.08 to 2.24 Å away) move about 0.15 Å outwards, and its 2 nearest N (at first 2.14 to 2.21 Å away) move about 0.35 Å outwards. At a charge of +1, with one unpaired electron and 73% of the atoms' spin on two N, one N atom nearby moves 1.4 Å, and then has 1 N at 1.17 Å, while one other N atom moves 1.2 Å. At a charge of +2, one N atom nearby moves 2.7 Å, into the empty site, and then has 1 N at 1.13 Å.", "At a charge of +2, HSE06 leaves a force of 1.6 eV/Å, net of any in the perfect cell, on an atom, so that state might gain up to some tenths of an eV by relaxing.", "HSE06 often makes so wide a gap too narrow, by a few tenths of an eV or, in the widest, by over 2 eV, so levels may lie further from one edge or both than is given, and one just inside the true gap may be missed."], "on_the_method": {"known_error": "This sort of defect wasn't checked systematically, but donors' levels deeper than 0.1 eV were 0.3 eV from measured ones on average, and anion vacancies' 0.5 eV."}}, "run_times": {"this_property": ["Our DFT code, r²SCAN single point (16 atoms, 48 k-points): 8 s on 4 vCPUs (AMD EPYC).", "Our DFT code, HSE06 single point with band energies (16 atoms, 24 k-points, bands at 4 k-points): 72 s on 16 vCPUs (AMD EPYC).", "Our DFT code, r²SCAN single point with band energies (16 atoms, 98 k-points, bands at 4 k-points): 15 s on 4 vCPUs (AMD EPYC).", "Our DFT code, r²SCAN DFPT Γ-point phonons, permittivity and Born charges with their ground state (16 atoms, 48 k-points, further k-points of its own for the field's response): 48 s on 16 vCPUs (AMD EPYC).", "pydefect, finite-size charge corrections, 61 runs: 2 to 6 s each on 4 vCPUs, summing to 3.1 min.", "Its runs, timed or not, include those on the perfect crystal, and the semilocal search for the defect's structures."]}}